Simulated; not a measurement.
{"formula": "K2TlInI4", "space_group": "P2/m", "property": "band gap", "method": {"name": "HSE06, without phonons or spin–orbit coupling, but for the values that name the coupling", "program": "dft", "known_error": "In our tests on ten halides of Tl or Pb, HSE06 without spin–orbit coupling missed the measured gap by 0.3 eV on average, either way."}, "notes": ["The change that spin–orbit coupling makes to the gap is from HSE06 made self-consistent with it.", "In our tests on five halides of Tl or Pb, HSE06's gap with the coupling was 0.4 to 1.0 eV narrower than the measured one.", "Coordinates of k are in the reciprocal axes of the conventional cell."], "values": {"band_gap_eV": 3.28, "gap_type": "direct", "valence_top_at": "zone-boundary point k = (0, 0, 0.5)", "conduction_bottom_at": "zone-boundary point k = (0, 0, 0.5)", "least_direct_gap_eV": 3.28, "band_gap_with_spin_orbit_eV": 3.07, "least_direct_gap_with_spin_orbit_eV": 3.07}, "structure": {"cell": {"a": 8.519, "b": 4.92, "c": 8.602, "beta": 109.29}, "sites": [["K", "1a", 0, 0, 0], ["K", "1e", 0.5, 0.5, 0], ["Tl", "1f", 0, 0.5, 0.5], ["In", "1g", 0.5, 0, 0.5], ["I", "2m", 0.2512, 0, 0.7507], ["I", "2n", 0.2509, 0.5, 0.2499]], "relaxed_in": "r²SCAN+rVV10", "starting_structure": "a calculated one from the Alexandria database"}, "ground_state": {"method": "r²SCAN+rVV10", "program": "dft", "energy_above_hull_meV_per_atom": 29, "band_gap_eV": 2.88, "band_gap_with_spin_orbit_eV": 2.67, "magnetic_order": "none"}, "run_times": {"this_property": ["HSE06 single point with band energies, 2 runs (8 atoms): 5 s (12 k-points, bands at 1 k-point) and 17 s (45 k-points, bands at 9 k-points) on 16 vCPUs (AMD EPYC).", "HSE06+SOC single point with band energies (8 atoms, 12 k-points, bands at 1 k-point): 29 s on 16 vCPUs (AMD EPYC).", "Together these used 14 vCPU-minutes."]}}